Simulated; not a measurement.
{"formula": "Ba2Si2O5(OH)2·H2O", "space_group": "Fdd2", "property": "refractive index and optical absorption", "method": {"name": "r²SCAN by independent particles, moved to HSE06's gap, without excitons, local fields, phonons or spin–orbit coupling", "program": "dft", "known_error": "In our tests on 54 crystals with direct gaps over 1.2 eV, it missed the refractive index measured below the gap by 3% on average, while Abbe numbers were about a quarter too high, and absorption near the edge was often only half the measured."}, "notes": ["The onsets share the error of HSE06's gap. In our tests on 19 crystals other than halides to which it gave over 6 eV, HSE06 missed the measured gap, mostly an edge of absorption, by 0.65 eV on average, and was usually too narrow.", "The remaining notes are on the crystal's structure and ground state.", "The gap in r²SCAN is typically 20 to 30% too narrow, by our tests."], "values": {"refractive_index_at_long_wavelengths": 1.61, "electronic_permittivity": 2.59, "refractive_index_at_589_nm": 1.62, "refractive_index_at_589_nm_by_polarisation": {"along a": 1.62, "along b": 1.63, "along c": 1.62}, "birefringence_at_long_wavelengths": 0.006, "birefringence_at_589_nm": 0.006, "abbe_number": 68, "onset_of_direct_absorption_at_1_per_μm_eV": 7.23, "onset_above_band_gap_eV": 0.64, "onset_of_direct_absorption_at_10_per_μm_eV": 7.94, "direct_absorption_at_589_nm_per_μm": 0, "efficiency_of_an_ideal_solar_cell_0.5_μm_thick_by_direct_absorption_percent": 0.0}, "structure": {"cell": {"a": 12.354, "b": 21.265, "c": 6.334}, "sites": [["Ba", "16b", 0.0745, 0.1764, 0], ["H", "16b", 0.0306, 0.3293, 0.9676], ["H", "16b", 0.0396, 0.0283, 0.087], ["Si", "16b", 0.0734, 0.0652, 0.4935], ["O", "8a", 0, 0, 0.5115], ["O", "8a", 0, 0, 0.9893], ["O", "16b", 0.0145, 0.1208, 0.622], ["O", "16b", 0.0601, 0.2968, 0.8634], ["O", "16b", 0.1026, 0.08, 0.2522]], "relaxed_in": "r²SCAN", "starting_structure": "a guess, made by putting other elements into another crystal's structure, and relaxing or resizing it with learned potentials"}, "ground_state": {"method": "r²SCAN", "program": "dft", "energy_above_hull_meV_per_atom": 2, "magnetic_order": "none"}, "notes_on_the_results": {"notes": ["Every transition is moved up by 1.11 eV, which makes the least direct gap 6.59 eV, as in HSE06. That is also its band gap.", "The transition across r²SCAN's least direct gap, at Γ, is forbidden or nearly so: its Kane energy 2|p|²/m is under 0.01 eV. The first transition at that point whose mean Kane energy is 1 eV or more lies 1.05 eV higher.", "Direct absorption that is under 1 per μm, but can still matter in a thick piece, begins at the least direct gap of 6.59 eV.", "Some polarisation reaches 1 per μm at 7.01 eV, and at 7.57 eV all of them do, a spread of 0.56 eV. By axis, it is first reached at 7.21 eV along a, 7.57 eV along b and 7.01 eV along c.", "Up to 14 eV, the mean ε₂, smoothed by 0.1 eV, has peaks of 2.3 at 9.4 eV, 2.6 at 10.6 eV and 2.6 at 11.1 eV."]}, "run_times": {"this_property": ["HSE06 single point with band energies (32 atoms, 12 k-points, bands at 3 k-points): 25 s on 16 vCPUs (Intel Xeon).", "r²SCAN single point with independent-particle optics (32 atoms, 48 k-points, 24-point k-mesh for the optics, 192 bands, k·p interpolation between the k-points): 2.2 min on 4 vCPUs (Intel Xeon).", "r²SCAN single point with independent-particle optics (32 atoms, 48 k-points, 1 k-point for the optics, 79 empty bands): 78 s on 4 vCPUs (Intel Xeon).", "Together these used 21 vCPU-minutes."]}}